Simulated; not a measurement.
{"formula": "ZnAl2Te4", "space_group": "I-4", "property": "point defect", "of": {"defect": "F on Te's site"}, "method": {"name": "HSE06 supercell at one k-point, with the atoms held where r²SCAN+rVV10 left them after a search in PBEsol, and corrected for its size", "program": "VASP 6.6.1, with our DFT code for the band gap and the permittivities, and pydefect 0.10.1 for the correction", "known_error": "Twenty donors' levels were 0.13 eV from measured ones on average, but the eight deeper than 0.1 eV were 0.3 off and the worst 1.2."}, "notes": ["Charges from +1 to −1 were calculated, in a supercell of 56 atoms whose images lie 12.0 Å apart. There, at one mean-value k-point, away from Γ, VASP relaxed eleven defect structures with PBEsol, and then, with r²SCAN+rVV10, the best at each charge that the defect held. A relaxation stops, often at its first step in the second functional, once it is predicted to gain under 4 meV more in the first or 8 meV in the second, and that gain is counted. One that runs out of steps may have up to 50 meV left. The size correction (after Kumagai and Oba) uses a static permittivity of 9.6 to 9.8 by axis.", "Only the nearest neighbours are listed, so longer bonds may be left out.", "The remaining notes are on the crystal's structure and ground state.", "The gap in r²SCAN+rVV10 is typically 20 to 30% too narrow, by our tests.", "With spin–orbit coupling a gap in r²SCAN+rVV10 is usually too narrow, so it needn't be nearer the real one than the gap without."], "caution": "Some of these results are doubtful; see the notes after them.", "values": {"host_band_gap_eV": 2.44, "stable_charges": [1, -1], "transition_levels": [{"charges": "+1/-1", "above_valence_band_eV": 1.46, "below_conduction_band_eV": 0.98}]}, "structure": {"cell": {"a": 6, "c": 11.829}, "sites": [["Zn", "2a", 0, 0, 0], ["Al", "2b", 0, 0, 0.5], ["Al", "2c", 0, 0.5, 0.25], ["Te", "8g", 0.2349, 0.2617, 0.6328]], "relaxed_in": "r²SCAN+rVV10", "starting_structure": "a calculated one from the Materials Project"}, "ground_state": {"method": "r²SCAN+rVV10", "program": "our DFT code", "energy_above_hull_meV_per_atom": 0, "magnetic_order": "none"}, "notes_on_the_results": {"notes": ["VASP then ran HSE06 on four of the defect's structures and on the perfect cell, with the atoms held. Those are the states that were stable in r²SCAN or might become so, and the hybrid hasn't tested any other charge. The valence-band top is the perfect cell's highest level, moved by r²SCAN's step from its k-point to the true top, and the gap of 2.4 eV is HSE06's by our DFT code. These values leave out spin–orbit coupling, which narrows the ground state's gap by 0.27 eV.", "As the Fermi level rises through the gap, the defect's charge goes from +1 to −1. (+1/−1) lies 1.46 eV above the valence-band top and 0.98 eV below the conduction-band bottom. It takes more than one electron at once (negative U), and there the charge 0 lies 0.45 eV higher.", "Counting from the valence-band top, the study from r²SCAN+rVV10's energies, in the same gap, has (+1/−1) at 1.36 eV.", "At a charge of +1, it has 2 Al at 1.88 Å, where Te had 2 Al at 2.63 Å and 1 Zn at 2.65 Å (of which 1 Zn is now 4.11 Å away), and lies 1.2 Å off the site, and one Zn atom has moved 0.7 Å away from the defect's site. At a charge of −1, it has 2 Al at 1.77 to 2.00 Å, where Te had 2 Al at 2.63 Å and 1 Zn at 2.65 Å (of which 1 Zn is now 3.09 Å away), and lies 1.3 Å off the site, and one Al atom has moved 0.9 Å towards the defect's site.", "HSE06 often makes so wide a gap too narrow, by a few tenths of an eV or, in the widest, by over 2 eV, so levels may lie further from one edge or both than is given, and one just inside the true gap may be missed."]}, "run_times": {"this_property": ["Our DFT code, r²SCAN single point, 2 runs (7 atoms): 8 s (4×4×4 k-mesh) and 13 s (200 k-points) on 4 vCPUs (AMD EPYC).", "Our DFT code, r²SCAN single point with band energies, 3 runs (7 atoms): from 8 s (5×5×5 k-mesh, bands at 4 k-points) to 15 s (4×4×4 k-mesh, bands at 62 k-points) on 4 vCPUs (AMD EPYC), summing to 37 s.", "Our DFT code, HSE06 single point with band energies (7 atoms, 4×4×4 k-mesh, bands at 2 k-points): 48 s on 16 vCPUs (AMD EPYC).", "Our DFT code, r²SCAN DFPT Γ-point phonons, permittivity and Born charges with their ground state (7 atoms, 75 k-points, 7×7×7 k-mesh for the density and further k-points of its own for the field's response): 44 s on 16 vCPUs (AMD EPYC).", "pydefect, finite-size charge corrections, 16 runs: 1 to 3 s each on 4 vCPUs, summing to 40 s.", "Its runs, timed or not, include those on the perfect crystal, and the semilocal search for the defect's structures."]}}